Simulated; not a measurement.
{"formula": "C20H10N4O2", "space_group": "P-1", "property": "orbital make-up of the electronic states", "method": {"name": "r²SCAN+rVV10, with Löwdin's projections of the states", "program": "our DFT code", "known_error": "In our tests on 61 crystals, our DFT code and VASP agreed within 0.05 eV on a centre and 1 point on a share nine times in ten, but another choice of orbitals often changes a share by 10 to 60% of itself, and typically moves a centre by 0.1 eV, or by 0.3 for an early metal's d and 0.7 for a metal's p."}, "notes": ["Our DFT code projects the states on free atoms' orbitals, made orthogonal by Löwdin's method, and our own script averages over energy, so counts and shares are approximate.", "A shell's centre is the mean energy of the middle 80% of its filled states, over all its element's atoms, and its marks are the means around their 10% and 90% points. Its count includes its share of the bonds, so a formally empty shell has one too.", "Energies are from the valence-band top, and states are counted down to −12 eV. A shell may have gaps between its marks, so its centre is a mean and needn't be a level. Weight in a distant band can pull a mark far out, and the centre too.", "The shares of the highest filled and the lowest empty state are means over any states that are degenerate with them. Those within 0.3 eV can differ, since a flatter band nearby can outweigh that state.", "The rest of the states lies in shells that aren't named, such as most elements' outer s, or in no orbital, as between the atoms."], "caution": "Some of these results are doubtful; see the notes after them.", "structure": {"cell": {"a": 3.645, "b": 6.622, "c": 14.704, "alpha": 91.37, "beta": 97.24, "gamma": 94.98}, "sites": [["C", "2i", -0.0158, 0.0622, 0.1779], ["C", "2i", 0.0064, 0.3004, 0.3065], ["C", "2i", 0.0448, 0.6553, 0.5996], ["C", "2i", 0.0752, 0.8965, 0.7327], ["C", "2i", 0.0563, 0.5181, 0.456], ["C", "2i", 0.1189, 0.2148, 0.1247], ["C", "2i", 0.1416, 0.4559, 0.2533], ["C", "2i", 0.1929, 0.4124, 0.1628], ["C", "2i", 0.2371, 0.7213, 0.4587], ["C", "2i", 0.3207, 0.5716, 0.1081], ["H", "2i", 0.0788, 0.0897, 0.8518], ["H", "2i", 0.1821, 1.0188, 0.693], ["H", "2i", 0.1683, 0.1841, 0.0549], ["H", "2i", 0.2074, 0.6088, 0.2826], ["H", "2i", 0.345, 0.9357, 0.5701], ["O", "2i", 0.3884, 0.8216, 0.4015], ["N", "2i", 0.2135, 0.7966, 0.5473], ["N", "2i", 0.4214, 0.7019, 0.0637]], "relaxed_in": "r²SCAN+rVV10", "starting_structure": "a measured one from the Crystallography Open Database"}, "values": {"filled_shells": {"C 2p": {"electrons_per_atom": 2.6, "centre_eV": -5.6, "lower_mark_eV": -10.2, "upper_mark_eV": -1.8}, "H 1s": {"electrons_per_atom": 0.6, "centre_eV": -6.67, "lower_mark_eV": -10.5, "upper_mark_eV": -4.0}, "O 2p": {"electrons_per_atom": 4.6, "centre_eV": -4.21, "lower_mark_eV": -7.7, "upper_mark_eV": -1.6}, "N 2p": {"electrons_per_atom": 3.4, "centre_eV": -4.65, "lower_mark_eV": -9.0, "upper_mark_eV": -1.9}}, "shares_within_0.3_eV_of_the_valence_band_top_percent": {"C 2p": 70, "O 2p": 21, "N 2p": 8, "the rest": 1}, "shares_within_0.3_eV_of_the_conduction_band_bottom_percent": {"C 2p": 83, "O 2p": 13, "N 2p": 2, "the rest": 2}, "shares_of_the_highest_filled_state_percent": {"C 2p": 65, "O 2p": 24, "N 2p": 10, "the rest": 1}, "shares_of_the_lowest_empty_state_percent": {"C 2p": 83, "O 2p": 11, "N 2p": 4, "the rest": 3}}, "ground_state": {"method": "r²SCAN+rVV10", "program": "our DFT code", "energy_above_hull_meV_per_atom": 253, "magnetic_order": "none"}, "notes_on_the_results": {"notes": ["What a shell has below the lowest energy that is counted, as in the 2s bands of N, O and F, is left out, so its count can be short. That limit may run through a band here, so the marks and centres of C 2p and H 1s may depend on it.", "The remaining notes are on the crystal's structure and ground state.", "Its volume ends 5% smaller than in the measured structure from which it began. The calculation leaves out thermal and zero-point expansion.", "In our tests on crystals of molecules, so narrow a gap in r²SCAN+rVV10 was typically 25 to 40% narrower than HSE06's, which may itself be too narrow."]}, "run_times": {"this_property": ["Our DFT code, r²SCAN+rVV10 single point with density of states (36 atoms, 84 k-points, 540-point k-mesh for the density of states): 54 s on 16 vCPUs (AMD EPYC)."]}}